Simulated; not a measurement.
{"formula": "W2RhPt5", "space_group": "Amm2", "property": "relaxed structure and formation energy", "method": {"name": "r²SCAN", "program": "our DFT code", "known_error": "On alloys and other crystals with few anions or none in our tests, it missed measured formation enthalpies by 0.05 eV per atom and volumes by 1.5% on average. Its competing phases and elements may have used any of our builds. Put on one zero, their energies agreed within 0.13 meV per atom in nine of ten, but about one magnetic run in fifty ended in another state."}, "notes": ["A learned potential took the relaxation's first steps, and DFT finished it. No distortion of lower symmetry was looked for, except any that an order of spins or orbitals brings, so the crystal may be unstable against one.", "The values with spin–orbit coupling rest on a further run, with no atom moved. All the others leave it out. In our tests on six compounds, our DFT code and VASP differed by 0.01 eV per atom on average in the coupling's effect on the formation energy.", "The hull is built from a list of measured and predicted phases of these elements, in the same method. Most of those were relaxed by a learned potential and then loosely by DFT, which in a few left the potential's cell as it was.", "In our tests the cohesive energies of 22 transition metals missed by 0.4 eV per atom on average, and a compound carries its elements' errors in proportion.", "The states at the Fermi level are averaged over about 0.1 eV.", "A label such as W1 counts that element's sites, in the structure's order.", "The formation energy is relative to bcc W, fcc Rh and fcc Pt.", "Our list of phases has no other structure of this formula, so none was compared."], "structure": {"cell": {"a": 4.591, "b": 5.488, "c": 9.576}, "sites": [["W", "2a", 0, 0, 0], ["W", "2b", 0.5, 0, 0.3367], ["Rh", "2a", 0, 0, 0.4943], ["Pt", "2b", 0.5, 0, 0.8394], ["Pt", "4d", 0, 0.2431, 0.2526], ["Pt", "4e", 0.5, 0.2444, 0.0822]], "relaxed_in": "r²SCAN", "before_relaxation": {"source": "a calculated one from the Open Quantum Materials Database", "space_group": "Amm2", "cell": {"a": 4.57, "b": 5.539, "c": 9.635}, "sites": [["W", "2a", 0, 0, 0], ["W", "2b", 0.5, 0, 0.3352], ["Rh", "2a", 0, 0, 0.4946], ["Pt", "2b", 0.5, 0, 0.8379], ["Pt", "4d", 0, 0.2426, 0.2526], ["Pt", "4e", 0.5, 0.2439, 0.0809]]}}, "values": {"formation_energy_eV_per_atom": -0.24, "energy_above_hull_meV_per_atom": 65, "cohesive_energy_eV_per_atom": 6.46, "band_gap_eV": 0.0, "states_at_fermi_level_per_eV_per_atom": 0.34, "unenhanced_sommerfeld_coefficient_mJ_per_K2_per_mol_of_atoms": 0.81, "density_g_per_cm3": 19.91, "volume_Å3_per_atom": 15.08, "magnetic_order": "none", "formation_energy_with_spin_orbit_eV_per_atom": -0.223, "band_gap_with_spin_orbit_eV": 0.0, "states_at_fermi_level_with_spin_orbit_per_eV_per_atom": 0.35, "dimensions_of_bonding": 3, "is_polar": true, "nearest_neighbours_Å": {"Pt–Pt": 2.67, "Rh–Pt": 2.67, "W–Pt": 2.74, "W–Rh": 2.74}, "neighbours": {"W1": "2 Rh at 2.74 Å and 10 Pt (6 at 2.76 and 4 at 2.77 Å) [anticuboctahedron]", "W2": "10 Pt (4 at 2.74, 4 at 2.77 and 2 at 2.78 Å) and 2 Rh at 2.75 Å [anticuboctahedron]", "Rh": "8 Pt (2 at 2.67, 4 at 2.82 and 2 at 2.85 Å) and 4 W (2 at 2.74 and 2 at 2.75 Å) [anticuboctahedron]", "Pt1": "8 Pt (2 at 2.68, 4 at 2.82 and 2 at 2.83 Å) and 4 W (2 at 2.74 and 2 at 2.76 Å) [anticuboctahedron]", "Pt2": "6 Pt (1 at 2.67 and 5 at 2.82 Å), 2 Rh at 2.67 and 2.85 Å and 4 W (2 at 2.76 and 2 at 2.77 Å) [anticuboctahedron]", "Pt3": "6 Pt at 2.68 to 2.83 Å, 4 W (1 at 2.74, 2 at 2.77 and 1 at 2.78 Å) and 2 Rh at 2.82 Å [anticuboctahedron]"}, "shortest_distances_of_other_pairs_Å": {"W–W": 3.9}, "lowest_mixture_of_other_formulas": [{"formula": "WPt2", "space_group": "Immm", "share_of_atoms": 0.469, "formation_energy_eV_per_atom": -0.348, "structure_is_from": "the Materials Project"}, {"formula": "WRh2Pt6", "space_group": "P4_2/mnm", "share_of_atoms": 0.281, "formation_energy_eV_per_atom": -0.237, "structure_is_by_analogy": true}, {"formula": "WRhPt2", "space_group": "Pmmn", "share_of_atoms": 0.25, "formation_energy_eV_per_atom": -0.3, "structure_is_from": "Alexandria"}], "energy_above_that_mixture_meV_per_atom": 65}, "notes_on_the_results": {"notes": ["No lower state came from starting with parallel or opposed spins."]}, "run_times": {"relaxation_and_ground_state": ["The learned potential PET-MAD, first guess at the structure, which DFT may not use (8 atoms): 17 s on 4 vCPUs (AMD EPYC).", "Our DFT code, r²SCAN single point, 7 runs (8 atoms): from 12 s (256 k-points, light settings) to 61 s (256 k-points, spin-polarised, light settings) on 4 vCPUs, summing to 4.8 min.", "Our DFT code, r²SCAN single point, 4 runs (16 atoms, 128 k-points, spin-polarised, light settings): 14 to 39 s each on 16 vCPUs, summing to 99 s.", "Our DFT code, r²SCAN relaxation (8 atoms, 336 k-points, 5 steps): 11 s on 16 vCPUs (AMD EPYC).", "Our DFT code, r²SCAN single point with band energies (8 atoms, 360 k-points, bands at 283 k-points): 12 s on 16 vCPUs (AMD EPYC).", "Our DFT code, r²SCAN single point with density of states (8 atoms, 189 k-points, 1,512-point k-mesh for the density of states): 12 s on 16 vCPUs (AMD EPYC).", "Our DFT code, r²SCAN+SOC single point with density of states (8 atoms, 189 k-points, 1,512-point k-mesh for the density of states): 35 s on 16 vCPUs (AMD EPYC).", "Together these used 65 vCPU-minutes."]}}